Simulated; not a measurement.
{"material": "amorphous Ca₅₄B₂₄Si₁₅Zr₇", "nominal_atomic_percent": {"B": 24.0, "Ca": 54.0, "Si": 15.0, "Zr": 7.0}, "how_its_cells_were_made": "The learned potential PET-MAD-S 1.6 cooled 6 melts of about 100 atoms (starting temperature 2600 to 2900 K) at 72 to 80 K/ps, with its pressure corrected to DFT's, to 45% of their starting temperature, and then to 300 K in a few ps. VASP, in r²SCAN at one k-point, without spin, then relaxed each glass's atoms and volume at 0 K. So fast a quench leaves more disorder than a real glass has, and the composition may really crystallise or unmix.", "cell": "Number 2 of 6. One cell's values scatter about the glass's.", "atoms_in_the_cell": {"B": 24, "Ca": 54, "Si": 15, "Zr": 7}, "structure": {"method": "A learned potential's quench, relaxed in r²SCAN by VASP.", "cubic_cell_side_angstrom": 13.785, "positions_angstrom": {"B": [[13.77, 3.61, 7.16], [3.28, 1.77, 4.37], [2.35, 5.04, 11.27], [4.03, 2.56, 10.52], [12.77, 0.64, 7.16], [1.61, 8.83, 12.92], [3.03, 8.72, 12.08], [11.37, 12.63, 3.11], [2.94, 3.75, 10.58], [12.16, 7.76, 1.42], [9.26, 9.1, 5.09], [1.41, 10.44, 2.32], [2.15, 12.68, 4.25], [5.36, 1.88, 11.06], [6.77, 8.51, 6.76], [4.02, 3.02, 4.89], [1.13, 11.58, 3.54], [8.13, 8.46, 5.97], [11.56, 0.15, 8.21], [10.03, 10.08, 4.15], [10.38, 11.4, 3.35], [13.59, 2.03, 6.87], [2.7, 0.36, 3.89], [12.86, 7.97, 2.8]], "Ca": [[8.37, 10.15, 8.05], [10.95, 12.39, 5.88], [12.99, 5.32, 1.98], [4.93, 10.19, 11.02], [13.32, 13.04, 1.18], [2.16, 0.55, 6.46], [12.28, 13.46, 11.32], [1.37, 3.82, 4.66], [5.12, 13.69, 4.99], [7.05, 6.75, 4.08], [8.57, 13.62, 3.66], [1.26, 1.66, 9.71], [12.25, 7.21, 12.53], [9.7, 1.37, 10.48], [8.7, 5.68, 0.23], [5.31, 2.57, 2.59], [7.64, 7.71, 10.99], [6.96, 3.12, 5.82], [10.32, 4.96, 10.43], [0.91, 3.36, 12.87], [1.49, 11.42, 12.19], [5.88, 12.31, 1.34], [4.76, 6.08, 1.73], [6.83, 3.46, 9.67], [4.33, 7.61, 5.95], [1.18, 10.15, 5.84], [4.65, 0.23, 9.04], [13.58, 12.12, 8.39], [13.61, 0.02, 4.39], [10.27, 9.5, 1.02], [3.56, 3.79, 7.63], [11.42, 2.59, 5.28], [8.28, 11.99, 11.42], [4.59, 10.72, 7.32], [2.02, 2.01, 1.92], [10.47, 7.19, 3.61], [11.36, 5.59, 7.02], [11.23, 2.54, 13.75], [7.38, 1.87, 13.34], [1.13, 8.66, 10.14], [0.81, 6.54, 6.97], [11.25, 9.93, 10.49], [6.78, 8.97, 0.58], [7.14, 10.39, 4.42], [8.25, 0.32, 7.71], [1.87, 7.69, 3.01], [9.17, 3.24, 2.75], [9.95, 12.79, 0.69], [4.61, 4.22, 12.58], [4.02, 6.71, 10.01], [11.48, 9.04, 6.8], [3.92, 0.37, 12.61], [0.25, 4.91, 9.77], [7.86, 6.25, 7.63]], "Si": [[4.66, 4.88, 4.88], [2.11, 4.92, 1.41], [4.97, 8.72, 2.88], [9.37, 3.35, 7.86], [12.92, 2.34, 2.48], [12.2, 11.06, 13.03], [5.93, 8.38, 8.54], [10.04, 7.63, 9.12], [6.84, 0.63, 10.77], [13.2, 7.66, 4.71], [12.41, 7.34, 9.29], [4.66, 7.68, 12.78], [11.12, 0.83, 2.83], [12.44, 2.69, 11.06], [10.51, 12.36, 8.91]], "Zr": [[3.25, 9.66, 0.67], [2.6, 12.62, 1.86], [3.59, 10.77, 3.72], [0.01, 9.35, 0.68], [2.13, 6.58, 13.05], [11.91, 2.46, 8.46], [12.75, 10.44, 3.43]]}}, "density": {"method": "The volume that VASP's r²SCAN gave after the learned potential's quench.", "known_error": "Against 31 measured amorphous metals it was 3% high on average, and its root-mean-square error in a change was 9%.", "g_per_cm3": 2.21}, "resistivity": {"method": "Calculated by the Kubo–Greenwood formula, in r²SCAN without spin, by our plane-wave PAW DFT code, at 500 eV on a shifted 3×3×3 mesh. The formula's delta function is broadened to a half-width of 0.1 eV at 1/e of its height. The conductivity is averaged over the axes. The structure is VASP's relaxed one, with no thermal motion, so the temperature enters only by the Fermi function. Spin–orbit coupling, localisation beyond the cell, and a real sample's impurities, voids and surfaces are left out.", "known_error": "It narrowly missed our bar on 93 measured amorphous metals with under 40% of Mn, Fe and Co. It was about 10% low on average, and the root-mean-square error of the logarithm was 26% (32% among films), against 53% for one constant. By a split made afterwards, the 71 that are based on transition metals give 21% against 28%, with 83% of clearly different pairs in the right order, where our bar is 85%. All ten that measure over 300 µΩ cm came out at 0.4 to 0.7 of that. Only one of the 93 held nitrogen, and none was a boride or phosphide of an early transition metal.", "at_300_k_microohm_cm": 357.0, "at_other_broadenings_microohm_cm": {"0.05 eV": 372.0, "0.2 eV": 359.0, "0.4 eV": 352.0}, "notes_on_the_results": {"cautions": ["The ten checked alloys that were calculated at over 200 µΩ cm came out at 0.5 to 1.4 of their measured values, and mostly too low."]}}, "density_of_states": {"method": "Our sums over the same levels, in r²SCAN without spin, by our plane-wave PAW DFT code, each broadened by exp(−x²/s²) with s = 0.15 eV, and counting both spins.", "known_error": "It wasn't checked against measurements. A measured Sommerfeld coefficient is larger than the bare one, by the electrons' coupling to vibrations and spins.", "at_the_fermi_level_per_ev_and_atom": 0.54}, "run_times": ["r²SCAN ground state and Kubo–Greenwood sums in our DFT code (100 atoms): 275 s on 16 vCPUs (AMD EPYC)."]}